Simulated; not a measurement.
{"step": "cyclo[C(CO)CHCHCHCH]* → cyclo[CCHCHCHCH]* + CO*", "face": "Rh(100)", "about": "Part of a network of reactions for the thermal atomic layer deposition of Rh on itself. The slab was cut from the crystal at rev-vdW-DF2's lattice (a = 3.811 Å), and is 7.6 Å thick, with its lowest 60% of atoms held. In rev-vdW-DF2 its surface energy is 14% above that of the lowest face that was tried, (111). In rev-vdW-DF2's tests of this slab with Cl, CO and an adatom, a finer k-mesh than the energies' moved an energy of adsorption by up to 0.01 eV (0.6%), a wider cell (where the site was the same) by 0.007 eV (0.4%), and more held layers by 0.02 eV (1.1%), where the percentages are of those energies' mean size.", "method": "Plane-wave PAW DFT in our DFT code. rev-vdW-DF2 made the structures and vibrations, from starts that learned potentials proposed, and r²SCAN+rVV10, optB88-vdW and RPBE are single points on those structures. optB88-vdW is close kin to rev-vdW-DF2, so their agreement shows little, and RPBE has no dispersion, so it binds large fragments too weakly. A star marks what is adsorbed. Each fragment is alone in its cell on a clean face, where a film that grows is crowded and rough. Energies are electronic, with no zero-point energy unless they say so. The slab is Rh80, with its lowest 48 atoms held, in a cell of 1.16 nm² by 25 Å, with a dipole correction. Its k-mesh is 2×2 shifted for structures and 3×3 for energies, which are extrapolated from a Gaussian smearing of 0.2 eV. Each energy had a search for lower electronic states. rev-vdW-DF2's also tested for a magnet, and the other methods have spin only where it found one. Wavenumbers are with the slab held still, so by the reduced mass the stretch of a bond to one of its atoms is too low, by up to about half where that atom is much the lighter. Reactants and products are each at their lowest found, and apart, from runs that aren't among those timed here. Free molecules and solids were relaxed in rev-vdW-DF2 too, in cells and meshes of their own, and each method has one cutoff for them and the slab. Atoms count as bonded within 1.22 times the sum of their covalent radii plus 0.1 Å, and hollows of different stacking aren't told apart.", "search": "The learned potential PET-MAD began 18 scans and 40 guesses with the bonds half made, and refined the lowest, which it also tried at 24 other places. Another learned potential climbed from 32 copies of the lowest tops. DFT tried 3 of the lowest paths, and a lower one may exist. Moves between sites and conformers are taken to be faster than the step. One calculator jumped between all these structures, which is the likely cause of any warning on its trajectory's energy.", "known_errors": ["Against 15 barriers of small molecules on Ru, Rh, Ir and NiAl, derived from measurements (three are those of functionals that match molecular beams, one of them RPBE), the mean absolute error was 0.41 eV (46% of the mean size) in rev-vdW-DF2, 0.50 (55%) in r²SCAN+rVV10, 0.35 (39%) in optB88-vdW and 0.16 (18%) in RPBE. On average rev-vdW-DF2 put the 7 from the gas 0.56 eV (77%) too low, the 5 splittings on the surface 0.29 eV (31%) too low and the 3 recombinations 0.28 eV (22%) too high. In rev-vdW-DF2, 29 differences between them of over 0.2 eV (0.87 on average) were 58% off, and 86% had the right sign. So rev-vdW-DF2 missed our pass mark (0.2 eV and 25%, with differences under 50% off and 85% right in sign). RPBE met it. Trends between faces are barely tested. No measured case had a halogen, a precursor or a large ligand, or was on Mo or a silicide.", "A random 162 steps were searched again on PET-MAD alone, about three times as hard and from another seed. In rev-vdW-DF2 its top was over 0.1 eV lower (about 14% of a typical barrier) in 24, and that much higher in 11. Only 10 of the lower ones were converged saddles that lead to the products, and those were at most 0.5 eV lower.", "As a test of the program alone, VASP made r²SCAN+rVV10 single points on the same structures for 1099 steps of smaller fragments without spin. Its barriers differed from our DFT code's by a mean 0.004 eV (0.6% of their mean size), and by at most 0.03."], "outcome": "The top is a saddle that was converged on DFT's forces, with a negative curvature along its mode. DFT relaxations from its two sides gave the structures before and after it. Those could stop at 0.05 eV/Å, so either may be a shelf and no true minimum.", "top_above_the_reactants_eV": {"rev-vdW-DF2": 0.8, "r²SCAN+rVV10": 0.79, "optB88-vdW": 0.79, "RPBE": 0.79, "range": "0.01 eV, 1% of their mean size (0.01 eV without RPBE)"}, "top_above_the_free_molecule_eV": {"rev-vdW-DF2": -3.12, "r²SCAN+rVV10": -3.63, "optB88-vdW": -2.99, "RPBE": -1.46, "range": "2.17 eV, 78% of their mean size (0.64 eV without RPBE)", "signs": "agree"}, "reaction_energy_eV": {"rev-vdW-DF2": -0.12, "r²SCAN+rVV10": -0.2, "optB88-vdW": -0.14, "RPBE": -0.13, "range": "0.08 eV, 54% of their mean size (0.08 eV without RPBE)", "signs": "agree"}, "rates": {"about": "By transition-state theory, at kT/h over the highest in free energy of the top and the two sides, with no tunnelling, diffusion or count of equivalent paths. Where two fragments meet, a constant is per site, and is to be multiplied by both coverages. The adsorbate's atoms vibrate harmonically on a rigid slab, with imaginary modes and those under 50 cm⁻¹ raised to that, which understates the entropy of what is loosely bound.", "°C": [200, 300, 400], "forward": {"rev-vdW-DF2_zero_point_change_to_the_top_eV": -0.07, "rev-vdW-DF2_prefactor_over_the_top_at_300_°C_per_s": "1.9e+13", "log10_rate_constant_per_s": {"rev-vdW-DF2": [5.4, 6.8, 7.9], "r²SCAN+rVV10": [5.5, 7.0, 8.0], "optB88-vdW": [5.5, 6.9, 7.9], "RPBE": [5.5, 7.0, 8.0], "range": [0.1, 0.2, 0.1], "range_without_RPBE": [0.1, 0.2, 0.1]}}, "backward": {"rev-vdW-DF2_zero_point_change_to_the_top_eV": 0.0, "rev-vdW-DF2_prefactor_over_the_top_at_300_°C_per_s": "5.3e+12", "log10_rate_constant_per_s": {"rev-vdW-DF2": [2.9, 4.6, 5.8], "r²SCAN+rVV10": [2.2, 4.0, 5.3], "optB88-vdW": [2.8, 4.6, 5.8], "RPBE": [2.9, 4.6, 5.9], "range": [0.7, 0.6, 0.6], "range_without_RPBE": [0.7, 0.6, 0.5]}}, "from_the_gas": {"about": "Of an ideal gas that is trapped at every collision, and then either leaves or takes this step, on 15 sites a nm².", "collisions_per_site_and_s_at_10_Pa": [8400.0, 7600.0, 7100.0], "log10_chance_per_collision": {"rev-vdW-DF2": [0.0, 0.0, 0.0], "r²SCAN+rVV10": [0.0, 0.0, 0.0], "optB88-vdW": [0.0, 0.0, 0.0], "RPBE": [0.0, 0.0, 0.0], "range": [0.0, 0.0, 0.0], "range_without_RPBE": [0.0, 0.0, 0.0]}}}, "in_rev-vdW-DF2": {"apart": {"cyclo[C(CO)CHCHCHCH]*": "C to 1 Rh (×6)", "cyclo[CCHCHCHCH]*": "C to 1 Rh (×5)", "CO*": "C to 2 Rh"}, "along_the_path": {"before": {"eV_against_the_top_on_the_structures_mesh": -0.78, "parting_C2–C3_Å": 1.46, "bonded": "C to 1 Rh (×6)"}, "top": {"eV_against_the_top_on_the_structures_mesh": 0.0, "parting_C2–C3_Å": 2.02, "bonded": "C to 1 Rh (×6)"}, "after": {"eV_against_the_top_on_the_structures_mesh": -0.77, "parting_C2–C3_Å": 3.24, "bonded": "C to 4 Rh; C to 1 Rh (×5)"}}, "at_the_top": {"bonds_to_the_slab_Å": {"C2–Rh(s)": [1.84], "C3–Rh(s)": [2.07], "C4–Rh(s)": [2.14], "C6–Rh(s)": [2.24], "C8–Rh(s)": [2.24], "C10–Rh(s)": [2.14]}, "own_bonds_Å": {"O1–C2": 1.17, "C3–C4": 1.45, "C4–C6": 1.47, "C6–C8": 1.43, "C3–C10": 1.45, "C8–C10": 1.47}, "bader_charge_e": -0.32, "bader_charges_e": {"O1": -1.1, "C2": 0.97, "C3": -0.13, "C4": -0.1, "C6": -0.08, "C8": -0.08, "C10": -0.1}, "work_function_eV": {"clean": 5.37, "with_it": 4.92}, "d_band_centre_of_the_bonded_atoms_when_clean_eV": -1.69, "largest_move_of_a_slab_atom_Å": 0.36, "wavenumbers_cm-1": "384i 41 87 102 164 221 296 327 359 378 474 565 575 654 705 758 779 794 862 928 945 1008 1029 1120 1236 1246 1297 1347 1921 3021 3022 3096 3107", "structure_Å": "O1 0.00 0.00 3.11; C2 0.36 -0.36 2.06; C3 1.78 -1.78 1.86; C4 3.19 -1.51 2.04; H5 3.56 -0.58 2.50; C6 3.83 -2.82 2.23; H7 4.83 -2.94 2.64; C8 2.82 -3.83 2.23; H9 2.94 -4.83 2.64; C10 1.51 -3.19 2.04; H11 0.59 -3.56 2.50; Rh(s) 0.79 -0.79 0.33; Rh(s) 3.60 -0.92 0.03; Rh(s) 3.67 -3.66 0.17; Rh(s) 0.92 -3.60 0.03"}}, "notes": ["No barrier was sought between the gas and its adsorbed state."], "run_times": ["a search for a fragment's poses with the learned potential PET-MAD (91 atoms): 855 s on 16 vCPUs (AMD EPYC).", "a search for a step's saddles with the learned potential PET-MAD (91 atoms): 1,496 s on 16 vCPUs (Intel Xeon).", "rev-vdW-DF2 search for a saddle and its ends in our DFT code, with the learned potential PET-MAD choosing the steps (91 atoms): 1,070 s on 16 vCPUs (AMD EPYC).", "rev-vdW-DF2 relaxation of a slab in our DFT code (80 atoms): 67 s on 16 vCPUs (Intel Xeon).", "rev-vdW-DF2 single point on a slab in our DFT code, with a search for lower electronic states, 3 runs (80 to 91 atoms): 36 to 1,205 s each on 16 vCPUs (AMD EPYC, Intel Xeon).", "r²SCAN+rVV10 single point on a slab in our DFT code, with a search for lower electronic states, 2 runs (80 to 91 atoms): 157 to 519 s each on 16 vCPUs (AMD EPYC, Intel Xeon).", "optB88-vdW single point on a slab in our DFT code, with a search for lower electronic states, 2 runs (80 to 91 atoms): 60 to 129 s each on 16 vCPUs (AMD EPYC, Intel Xeon).", "RPBE single point on a slab in our DFT code, with a search for lower electronic states, 2 runs (80 to 91 atoms): 48 to 153 s each on 16 vCPUs (AMD EPYC, Intel Xeon).", "searches for saddles and their ends with a learned potential, and not DFT (91 atoms): 17 s on one shared H100.", "rev-vdW-DF2 force constants of an adsorbate by finite differences in our DFT code, 2 runs (91 atoms): 679 to 1,307 s each on 16 vCPUs (AMD EPYC)."]}